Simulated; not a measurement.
{"fragment": "cyclo[CCCCCHCH]", "formula": "C6H2", "face": "Ti₅Si₃(0001)", "about": "Part of a network of reactions for the thermal atomic layer deposition of Ti5Si3 on itself. The slab was cut from the crystal at rev-vdW-DF2's lattice (a = 7.444, c = 5.105 Å), and is 7.7 Å thick, with its lowest 53% of atoms held and Si and Ti outermost. In rev-vdW-DF2 it had the lowest surface energy of 13 endings of 3 low-index faces that aren't polar, each in its smallest cell, at chemical potentials midway between those of the film's equilibria with its two neighbouring solids. It's a magnet in rev-vdW-DF2, with up to 0.3 μB on an atom, and the learned potentials that proposed its structures take no spin. In rev-vdW-DF2's tests of this slab with Cl, CO and an adatom, a finer k-mesh than the energies' moved an energy of adsorption by up to 0.005 eV (0.2%), and more held layers by 0.08 eV (3.8%), where the percentages are of those energies' mean size. The moments lie in the slab's held underside, and the calculated crystal has none. They vary by a few μB a cell with the method and the k-mesh, at little cost in energy. r²SCAN+rVV10 would make the clean slab a stronger magnet, and 10 meV an atom lower than without spin, but that state isn't used.", "method": "Plane-wave PAW DFT. rev-vdW-DF2 made the structures and vibrations, from starts that learned potentials proposed, and r²SCAN+rVV10, optB88-vdW and RPBE are single points on those structures. optB88-vdW is close kin to rev-vdW-DF2, so their agreement shows little, and RPBE has no dispersion, so it binds large fragments too weakly. A star marks what is adsorbed. Each fragment is alone in its cell on a clean face, where a film that grows is crowded and rough. Energies are electronic, with no zero-point energy unless they say so. The slab is Ti54Si36, with its lowest 48 atoms held, in a cell of 1.44 nm² by 22.5 Å, with a dipole correction. Its k-mesh is 2×2 shifted for structures and 3×3 shifted for energies, which are extrapolated from a Gaussian smearing of 0.2 eV. Each energy had a search for lower electronic states. rev-vdW-DF2's also tested for a magnet, and the other methods have spin only where it found one. Free molecules and solids were relaxed in rev-vdW-DF2 too, in cells and meshes of their own, and each method has one cutoff for them and the slab. Atoms count as bonded within 1.22 times the sum of their covalent radii plus 0.1 Å, and hollows of different stacking aren't told apart. Wavenumbers are with the slab held still, so by the reduced mass the stretch of a bond to one of its atoms is too low, by up to about half where that atom is much the lighter.", "search": "The learned potential PET-MAD relaxed 112 starts, which were made by docking it at random sites. It then tried 96 changes to the lowest. Another learned potential relaxed 144 more starts. DFT relaxed 2 of the proposed structures.", "known_errors": ["Against 9 binding energies of H, O and small molecules on Ru, Rh and Ir, derived from measurements, the mean absolute error was 0.33 eV (29% of the mean size) in rev-vdW-DF2, 0.49 (43%) in r²SCAN+rVV10, 0.33 (29%) in optB88-vdW and 0.29 (25%) in RPBE. In rev-vdW-DF2, all of them were too strong. RPBE's error is mostly that of NH₃ and two alkanes, which it binds too weakly or not at all. In rev-vdW-DF2, 7 differences between them of over 0.2 eV (0.61 on average) were 25% off, and 100% had the right sign. So rev-vdW-DF2 missed our pass mark (0.2 eV and 25%, with differences under 50% off and 85% right in sign). Trends between faces are barely tested. No measured case had a halogen, a precursor or a large ligand, or was on Mo or a compound.", "A random 75 early fragments were searched again, about three times as hard and from another seed. In rev-vdW-DF2 that found a state over 0.1 eV lower (3% of a mean formation energy) in 6 of them, by at most 0.8 eV. The larger ones among them had had about 50 to 65 starts on PET-MAD, where later ones have 112."], "first_starts_that_became_something_else_on_PET-MAD": {"CCHCCCC* + H*": 1, "cyclo[CCCCCCH]* + H*": 1, "[C]1[CH][CH][C]2[C][C]12*": 1}, "formation_energy_eV": {"reaction": "6 CH4(g) → cyclo[CCCCCHCH]* + 11 H2(g)", "rev-vdW-DF2": 6.97, "r²SCAN+rVV10": 8.01, "optB88-vdW": 7.09, "RPBE": 9.08, "range": "2.11 eV, 27% of their mean size (1.04 eV without RPBE)", "signs": "agree"}, "in_rev-vdW-DF2": {"bonded": "C to 3 Ti; C to 1 Si and 2 Ti (×2); C to 1 Si and 1 Ti; C to 1 Ti (×2)", "bonds_to_the_slab_Å": {"C1–Ti(s)": [2.07, 2.15, 2.24], "C2–Ti(s)": [2.01, 2.35], "C2–Si(s)": [2.13], "C3–Si(s)": [1.92], "C3–Ti(s)": [2.33], "C4–Ti(s)": [2.36], "C6–Ti(s)": [2.37], "C8–Si(s)": [2.04], "C8–Ti(s)": [2.2, 2.3]}, "own_bonds_Å": {"C1–C2": 1.42, "C2–C3": 1.42, "C3–C4": 1.43, "C4–H5": 1.09, "C4–C6": 1.42, "C6–H7": 1.09, "C1–C8": 1.44, "C6–C8": 1.45}, "bader_charge_e": -2.8, "bader_charges_e": {"C1": -0.69, "C2": -0.6, "C3": -0.67, "C4": -0.1, "H5": 0.06, "C6": -0.09, "H7": 0.05, "C8": -0.76}, "work_function_eV": {"clean": 4.54, "with_it": 4.52}, "d_band_centre_of_the_bonded_atoms_when_clean_eV": 0.95, "moment_of_the_cell_μB": {"clean": 2.07, "with_it": 1.61}, "largest_move_of_a_slab_atom_Å": 0.32, "wavenumbers_cm-1": "199 222 285 320 368 406 456 488 596 616 648 791 877 925 937 1016 1041 1152 1217 1306 1321 1358 3064 3079", "poses_and_their_eV_above_it_on_the_structures_mesh": [["C to 3 Ti; C to 1 Si and 2 Ti (×2); C to 1 Si and 1 Ti; C to 1 Ti (×2)", 0.0], ["C to 1 Si and 1 Ti (×2); C to 1 Si and 2 Ti; C to 3 Ti; C to 1 Ti (×2)", 0.94]], "structure_Å": "C1 0.00 0.00 0.99; C2 1.32 -0.44 1.30; C3 1.62 -1.73 1.78; C4 0.51 -2.50 2.26; H5 0.65 -3.50 2.68; C6 -0.82 -2.01 2.15; H7 -1.64 -2.64 2.50; C8 -1.11 -0.83 1.35; Ti(s) 0.15 -2.00 -0.01; Ti(s) -1.50 0.86 -0.15; Ti(s) 1.55 0.84 -0.24; Si(s) 2.74 -1.61 0.24; Si(s) -2.45 -1.49 -0.04"}, "doubts": ["Some of these results are doubtful; see the notes after them."], "notes_on_the_results": {"doubts": ["It has no spin in r²SCAN+rVV10, which would make the slab a stronger magnet. Its energy includes rev-vdW-DF2's change with spin less the clean slab's, of -0.01 eV.", "It had the program's warning on its electronic state: unconfirmed state."]}, "run_times": ["a search for a fragment's poses with the learned potential PET-MAD (98 atoms): 536 s on 16 vCPUs (AMD EPYC).", "relaxations with a learned potential, and not DFT (98 atoms): 27 s on one shared H100.", "rev-vdW-DF2 relaxation of a slab, 3 runs (90 to 98 atoms): 360 to 853 s each on 16 vCPUs (AMD EPYC).", "rev-vdW-DF2 single point on a slab, with a search for lower electronic states, 5 runs (90 to 98 atoms): 59 to 2,213 s each on 16 vCPUs (AMD EPYC, Intel Xeon).", "r²SCAN+rVV10 single point on a slab, with a search for lower electronic states, 2 runs (90 to 98 atoms): 187 s each on 16 vCPUs (AMD EPYC).", "optB88-vdW single point on a slab, with a search for lower electronic states, 2 runs (90 to 98 atoms): 1,603 to 4,327 s each on 16 vCPUs (Intel Xeon).", "RPBE single point on a slab, with a search for lower electronic states, 2 runs (90 to 98 atoms): 799 to 1,063 s each on 16 vCPUs (AMD EPYC).", "rev-vdW-DF2 force constants of an adsorbate by finite differences in the DFT code, 2 runs (98 atoms): 1,496 to 1,540 s each on 16 vCPUs (Intel Xeon)."]}